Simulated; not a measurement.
{"film": "amorphous In–Ga oxide (In:Ga = 1:2)", "defect": "one added H", "method": "Plane-wave PAW DFT in VASP 6.6.1, with the potentials In_d, Ga_d_GW, Zn, O and H, at 450 eV, in a periodic amorphous cell of about 72 metal atoms, made self-consistent at the one k-point (¼, ¼, ¼). Each run begins with a rough one in PBEsol, which in a charged cell gives a BRMIX warning, as it starts from neutral atoms. Every run is a single point at a structure that r²SCAN relaxed in our DFT code, in a cell that a learned potential had quenched. A defect's structure is a minimum from a search about one site. It needn't be the lowest there, nor its charge the stable one. The cell has one defect for about 100 O, and a uniform background cancels any charge. Its O are matched to the perfect film's by the least movement, which also names any vacant site, and a distance from the defect is from the nearest of that site and its H. r²SCAN and LAK are meta-GGAs, and HSE06 is a screened hybrid. A quadrupole coupling, as NMR sees it, is C_Q = eQV_zz/h, where V_zz is the largest principal value in size of the electric field gradient at the nucleus, with the atoms at rest and no spin. η is that tensor's asymmetry, from 0 to 1, and near 1 the sign of C_Q means little. Q is 2.85783 for ²H, −25.58 for ¹⁷O, 772 for ¹¹⁵In, 107 for ⁷¹Ga and 122 for ⁶⁷Zn, in mb (Pyykkö, Mol. Phys. 116, 1328, 2018), the last good to 8%. The cores are frozen, so their polarisation is left out. The atoms described are any H, any hydroxyl's O, the nearest metal to any H on metal and, where electrons are trapped, the nearby metal or pair of metals whose spheres gain most s electrons in r²SCAN. Beside an H, those must also match the metals that hold the electrons in our DFT code. If that leaves no O or no metal, the most changed one is added, which is that within 4 Å whose 1s level the defect moves most, up or down. In, Ga and Zn count as bonded to O within 2.65, 2.35 and 2.5 Å, and to H within 2.45, 2.2 and 2.25, and H to O within 1.3.", "film's_making": "The film is modelled by 8 cubic, periodic and stoichiometric cells of 180 atoms, with no surface and no hydrogen of their own. A learned potential cooled each from a melt, at 10 K/ps from 1,900 to 700 K, at no pressure. r²SCAN relaxed the cells to zero pressure, though a cube keeps a shear stress of about 1 GPa, and aged them: it put a vacancy (neutral, and +2) or a proton at each O, or a hydride beside each metal atom, relaxed, undid that and relaxed again, and kept any form that was over 0.04 eV lower with no O–O or metal–metal bond. A wider search can still find lower ones. A sputtered or ALD film isn't made so, and its structure may differ.", "known_errors": "Against PySCF's r²SCAN with all electrons in 11 small molecules, the gradients at In, Ga and Zn were on average 10 to 12% too small with the usual potentials, and 2 to 4% with semicore ones, which free the next s and p shells. With either they were about 4% too small at O, and 3% too large at H. In four cells of amorphous InGaZnO₄, semicore potentials raised In's by 10%, Ga's by 9% and Zn's by 4%. No value here is corrected for that. In five defects' cells with the usual potentials, a cutoff of 600 eV or four k-points moved an element's in r²SCAN by under 1% on average. No larger cell was tried, and no second code has repeated a film.", "lab_check": "Against seven measured couplings of Zn, Ga and O in crystalline oxides and hydroxides, r²SCAN's median miss was 20%, which misses our bar of 15%, LAK's 20% and HSE06's 18%. r²SCAN's were 20 to 26% too small at three Ga, 43% at the one Zn, and up to 17% too large at three O. With semicore potentials, which we tried afterwards, its median miss was 18%. We found none at In or H, or in a film.", "series": "Quadrupole couplings: added H atoms in amorphous In–Ga oxide (In:Ga = 1:2)", "cell": {"name": "cell 4, site 93", "atoms_with_no_defect": "In24 Ga48 O108", "side_Å": 13.1, "film's_density_g/cm³": 5.82}, "charge": "−1", "hydrogen_is": "H on metal", "atoms_within_4_Å_of_the_defect_or_described_below,_by_their_numbers_in_this_cell,_xyz_in_Å": "H 180: 0.00 0.00 0.00; In 6: -0.32 0.31 1.81; In 19: -0.09 1.73 -0.94; O 135: 1.86 1.79 0.09; O 146: 1.46 -1.87 -1.01; O 118: -1.56 1.85 0.97; O 170: -1.08 -1.63 1.94; O 113: -2.07 1.30 -1.66; O 110: -1.70 -2.22 -1.14; O 151: 1.17 1.29 -2.60; Ga 59: -2.31 -2.07 0.63; O 93: 1.66 0.60 2.64; Ga 43: 2.91 0.70 1.16; In 4: 0.19 -2.58 -2.41; O 165: -0.70 -0.90 -3.35; O 142: 2.94 -1.19 1.61; O 139: -3.52 -0.63 0.53; In 9: -2.60 -0.73 -2.43; Ga 67: 3.19 -1.50 -1.15; In 0: -3.48 1.49 -0.01; O 156: 3.86 0.19 -0.50; O 111: -0.53 1.08 3.75; O 147: 0.49 3.80 -0.93", "about_this_form": ["This form came from a search for H on metal, which usually isn't the lowest at this charge: in r²SCAN a hydroxyl beside a metal–metal bond is often lower.", "The film doesn't go back once this defect is undone, so its changes include a lasting rearrangement."], "nuclei": [{"nucleus": "²H of atom 180", "is": "an H on metal", "neighbours_(and_how_many_O_each_metal_has)": "In at 1.86 Å (4 O), In at 1.97 Å (5 O); nearest O at 2.58 and 2.58 Å", "C_Q_MHz": {"r²SCAN": 0.04, "LAK": 0.042, "HSE06": 0.042}, "η": {"r²SCAN": 0.55, "LAK": 0.54, "HSE06": 0.54}}, {"nucleus": "¹⁷O of atom 113", "is": "the most changed O within 4 Å", "neighbours_(and_how_many_O_each_metal_has)": "Ga at 2.09 Å (5 O), In at 2.15 Å (5 O), In at 2.18 Å (6 O), In at 2.23 Å (6 O)", "from_the_defect_Å": 2.95, "in_the_perfect_film": "Ga at 2.10 Å (5 O), In at 2.20 Å (6 O), In at 2.23 Å (6 O), In at 2.28 Å (6 O)", "moved_from_there_Å": 0.17, "in_the_perfect_film_in_r²SCAN": {"C_Q_MHz": 3.65, "η": 0.61}, "C_Q_MHz": {"r²SCAN": 2.52, "LAK": 2.47, "HSE06": 2.54}, "η": {"r²SCAN": 0.82, "LAK": 0.78, "HSE06": 0.86}}, {"nucleus": "¹¹⁵In of atom 6", "is": "the nearest metal to an H on metal", "neighbours": "O at 2.10, 2.10, 2.14 and 2.16 Å; H at 1.86 Å; nearest metal In at 3.10 Å", "from_the_defect_Å": 1.86, "in_the_perfect_film": "O at 2.05, 2.11, 2.15, 2.20 and 2.22 Å; nearest metal Ga at 3.04 Å", "moved_from_there_Å": 0.51, "in_the_perfect_film_in_r²SCAN": {"C_Q_MHz": -195, "η": 0.57}, "C_Q_MHz": {"r²SCAN": -214, "LAK": -214, "HSE06": -223}, "η": {"r²SCAN": 0.62, "LAK": 0.6, "HSE06": 0.61}}], "other_atoms_within_4_Å": {"columns": "the atom (and its neighbours), its distance from the defect in Å, C_Q in MHz in the perfect film in r²SCAN, the same here in r²SCAN, LAK and HSE06, and η here in r²SCAN", "rows": ["In 19 (5 O and 1 H, was 6 O) 1.97 204 -132 -130 -140 0.24", "O 135 (InGa2) 2.58 5.58 4.84 4.54 5.01 0.54", "O 146 (InGa) 2.58 -6.23 -6.21 -5.79 -6.52 0.49", "O 118 (In3Ga, was In2Ga) 2.60 5.80 1.98 1.80 2.09 0.31", "O 170 (In2Ga) 2.76 6.60 4.82 4.49 5.07 0.50", "O 110 (In2Ga2) 3.02 2.02 2.36 2.19 2.50 0.28", "O 151 (In2Ga) 3.13 6.12 5.67 5.24 5.94 0.49", "Ga 59 (4 O) 3.16 11.7 -13.6 -13.6 -14.2 0.92", "O 93 (InGa3) 3.18 1.69 1.71 1.55 1.81 0.52", "Ga 43 (5 O) 3.21 9.2 9.3 9.3 9.4 0.62", "In 4 (5 O) 3.53 -282 -285 -281 -304 0.96", "O 165 (In2Ga) 3.54 4.30 5.07 4.74 5.31 0.27", "O 142 (Ga3) 3.56 4.63 4.95 4.61 5.18 0.89", "O 139 (InGa2) 3.61 5.17 5.37 5.02 5.56 0.35", "In 9 (6 O) 3.63 97 -167 -165 -175 0.65", "Ga 67 (4 O) 3.71 22.5 22.6 22.5 23.4 0.81", "In 0 (6 O) 3.79 -166 -245 -243 -256 0.26", "O 156 (In2Ga2) 3.89 -2.85 -2.88 -2.74 -3.00 0.61", "O 111 (InGa2) 3.94 4.87 5.03 4.68 5.28 0.12", "O 147 (In2Ga) 3.94 5.82 5.64 5.24 5.89 0.25"]}, "run_times": ["r²SCAN ground state, with core levels and field gradients, in VASP, 2 runs (180 to 181 atoms): 738 to 856 s each on 16 vCPUs (AMD EPYC).", "LAK ground state, with core levels and field gradients, in VASP (181 atoms): 838 s on 16 vCPUs (Intel Xeon).", "HSE06 ground state, with core levels and field gradients, in VASP (181 atoms): 3,372 s on 16 vCPUs (AMD EPYC)."]}